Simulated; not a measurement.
{"formula": "C6H3Li2N3O7", "space_group": "P2_1", "property": "surface energy and band edges", "of": {"face": "(1 0 1)", "termination": "O, with Li at 0.46 Å and OH at 0.85 Å beneath it as cut"}, "method": {"name": "r²SCAN+rVV10 on a slab, with HSE06 for the band edges that are marked so", "program": "dft", "known_error": "In our tests on ten faces, ionisation energies were on average 0.4 eV off in HSE06 and 0.8 in r²SCAN, and up to 1.1 and 1.7 too low (MgO), and seven faces' affinities 0.3 and 0.4 eV off on average, and up to 0.9 and 1.2; the surface energy is untested."}, "notes": ["The band edges are the crystal's own, and leave out the face's states in the gap.", "The cut isn't flat, but goes round some atoms.", "The cut breaks 3.3 Li–O (1.98 Å) bonds per nm², for the two new faces together.", "The slab is bare and stoichiometric. A learned potential (PET-OMat) chose its cut, and r²SCAN+rVV10 relaxed it from the crystal's own positions, with its middle held. A reconstruction may have been missed.", "The remaining notes are on the crystal's structure and ground state.", "The gap in r²SCAN+rVV10 is typically 20 to 30% too narrow, by our tests."], "caution": "Some of these results are doubtful; see the notes after them.", "values": {"surface_energy_J_per_m2": null, "ionisation_energy_eV": 6.92, "electron_affinity_eV": 4.08, "ionisation_energy_hse06_eV": 7.92, "electron_affinity_hse06_eV": 3.64, "gap_at_face_eV": 2.66, "filled_surface_states_above_valence_top_eV": 0.18, "tensile_surface_stress_averaged_over_directions_N_per_m": 0.0, "outer_atoms_move_out_from_slab_middle_A": {"O": 0.11}}, "structure": {"cell": {"a": 4.637, "b": 15.447, "c": 5.984, "beta": 96.22}, "sites": [["Li", "2a", 0.1692, 0, 0.3032], ["Li", "2a", 0.2663, 0.9301, 0.8617], ["C", "2a", -0.0008, 0.261, 0.0615], ["C", "2a", 0.1037, 0.1764, 0.1024], ["C", "2a", 0.0597, 0.3234, 0.8754], ["C", "2a", 0.1444, 0.6689, 0.5857], ["C", "2a", 0.2541, 0.7518, 0.6304], ["C", "2a", 0.2954, 0.1227, 0.9631], ["O", "2a", 0.0812, 0.8911, 0.1407], ["O", "2a", -0.0097, 0.4705, 0.4049], ["O", "2a", 0.3112, 0.0446, 1.0066], ["O", "2a", 0.2507, 0.3038, 0.744], ["O", "2a", 0.4282, 0.1602, 0.8147], ["O", "2a", 0.3659, 0.4154, 0.2729], ["O", "2a", 0.4146, 0.491, 0.5815], ["N", "2a", -0.0278, 0.6321, 0.7203], ["N", "2a", 0.1824, 0.7961, 0.8049], ["N", "2a", 0.2616, 0.4588, 0.4197], ["H", "2a", 0.2006, 0.6321, 0.4426], ["H", "2a", 0.3428, 0.2367, 0.7814], ["H", "2a", 0.4002, 0.7832, 0.5257]], "relaxed_in": "r²SCAN+rVV10", "starting_structure": "a measured one from the Crystallography Open Database", "slab": {"atoms": 210, "thickness_A": 17.3, "surface_cell": {"a": 7.96, "b": 15.45, "gamma": 90.0}}}, "ground_state": {"method": "r²SCAN+rVV10", "program": "dft", "energy_above_hull_meV_per_atom": 351, "magnetic_order": "none"}, "notes_on_the_results": {"notes": ["Relaxed in a learned potential, the crystal would itself distort in this face's cell. That may have lowered the surface energy by up to 0.03 J/m², so it isn't given as a value. The slab's free planes may have distorted too, so its other values are less sure.", "The remaining notes are on the crystal's structure and ground state.", "Its volume ends 5% smaller than in the measured structure from which it began."]}, "run_times": {"this_property": ["The learned potential PET-OMat, first guess at the structure, which DFT may not use (42 atoms): 26 s on 4 vCPUs (Intel Xeon).", "The learned potential PET-OMat, screening and relaxations of candidate slabs, 6 runs: from 15 s (at most 128 atoms) to 22 min (at most 128 atoms, 12 faces) on 16 vCPUs, summing to 58 min.", "r²SCAN+rVV10 single point, 14 runs: from 14 s (42 atoms, 48 k-points) to 2.6 min (210 atoms, 6 k-points, cell with vacuum) on 16 vCPUs, summing to 14 min.", "r²SCAN+rVV10 relaxation in a fixed cell, 5 runs (cell with vacuum): from 2.5 min (210 atoms, 6 k-points, 9 steps) to 4.2 min (168 atoms, 3 k-points, 20 steps) on 16 vCPUs (AMD EPYC), summing to 16 min.", "r²SCAN+rVV10 single point with band energies, 4 runs: from 7 s (42 atoms, 20 k-points, bands at 1 k-point) to 3.2 min (210 atoms, 6 k-points, bands at 14 k-points, cell with vacuum) on 16 vCPUs (AMD EPYC), summing to 6.5 min.", "HSE06 single point with band energies (42 atoms, 20 k-points, bands at 4 k-points): 42 s on 16 vCPUs (Intel Xeon).", "HSE06 single point, 2 runs (126 atoms, 2 k-points, cell with vacuum): 83 to 95 s each on 16 vCPUs (AMD EPYC).", "Together these used 26 vCPU-hours.", "These runs were for 5 cuts of its faces together."]}}